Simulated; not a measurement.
{"formula": "LuC2", "space_group": "I4/mmm", "property": "relaxed structure and ground state", "method": {"name": "PBE", "program": "dft", "in_general": "The crystal is relaxed with density functional theory in a plane-wave PAW code, using PBE, a GGA functional, with spin. DFT starts from a learned potential's guess (PET-MAD or PET-OMat) where that lies near the starting structure, and from the starting structure too where the guess goes far. A few collinear magnetic orders are tried wherever a moment survives, and the relaxation keeps the starting symmetry unless such an order lowers it. All this is at 0 K, for perfectly ordered crystals, without zero-point energy, spin–orbit coupling, a Hubbard U or long-range dispersion forces."}, "structure": {"cell": {"a": 3.571, "c": 6.044}, "sites": [["Lu", "2a", 0, 0, 0], ["C", "4e", 0, 0, 0.3919]], "relaxed_in": "PBE", "starting_structure": "a calculated one from the Materials Project", "before_relaxation": {"space_group": "I4/mmm", "cell": {"a": 3.566, "c": 6.058}, "sites": [["Lu", "2a", 0, 0, 0], ["C", "4e", 0, 0, 0.3921]]}}, "values": {"volume_Å3_per_atom": 12.84, "density_g_per_cm3": 8.58, "formation_energy_eV_per_atom": -0.146, "band_gap_eV": 0.0, "magnetic_order": "none"}, "notes_on_the_results": {"notes": ["Relaxed LuC₂: space group I4/mmm, 3 atoms in the primitive cell, 12.84 Å³ per atom, 8.58 g/cm³", "Neighbours: Lu has 10 C (2 at 2.37 and 8 at 2.61 Å) and 4 Lu at 3.57 Å. C has 1 C at 1.31 Å and 5 Lu (1 at 2.37 and 4 at 2.61 Å).", "Formation energy: −0.146 eV per atom, from hcp Lu (space group P6_3/mmc) and graphite (space group P6_3/mmc).", "Magnetism: no moments. No lower state came from starting with parallel spins.", "Band gap (PBE): none, so it is a metal. The density of states at the Fermi level, averaged over about 0.1 eV, is 0.24 per eV per atom."]}, "run_times": {"this_calculation": ["PBE single point, 4 runs (3 atoms): from 3 s (245 k-points, spin-polarised) to 4 s (800 k-points, spin-polarised, light settings) on 4 vCPUs (AMD EPYC), summing to 13 s.", "PBE relaxation, 2 runs (3 atoms): 7 s (972 k-points, 5 steps) and 11 s (5,488 k-points, 6 steps) on 4 vCPUs (AMD EPYC).", "PBE single point with band energies (3 atoms, 1,152 k-points, bands at 463 k-points): 7 s on 4 vCPUs (AMD EPYC).", "Together these used 2.5 vCPU-minutes."]}}